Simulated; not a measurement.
{"step": "Hf(NH2)F2* → Hf(NH)F2* + H*", "face": "HfN(100)", "about": "Part of a network of reactions for the thermal atomic layer deposition of HfN on itself. The slab was cut from the crystal at rev-vdW-DF2's lattice (a = 4.529 Å), and is 6.9 Å thick, with its lowest 50% of atoms held and Hf and N outermost. In rev-vdW-DF2 it had the lowest surface energy of 6 endings with the film's own formula, of 6 low-index faces that aren't polar, each in its smallest cell. In rev-vdW-DF2's tests of this slab with Cl, CO and an adatom, a finer k-mesh than the energies' moved an energy of adsorption by up to 0.02 eV (1.1%), a wider cell (where the site was the same) by 0.01 eV (0.6%), and more held layers by 0.07 eV (3.0%), where the percentages are of those energies' mean size. Its low work function can bring the program's warning of density in the vacuum, but 7.5 Å more vacuum moved the energies of NH₃, NH₂ and Br by at most 0.001 eV (0.1% of their binding). Vibrations are taken on a rigid slab, so by the reduced mass the stretch of a bond to one of its N, other than H's, can be a quarter or more too low.", "method": "Plane-wave PAW DFT in our DFT code. rev-vdW-DF2 made the structures and vibrations, from starts that learned potentials proposed, and r²SCAN+rVV10, optB88-vdW and RPBE are single points on those structures. optB88-vdW is close kin to rev-vdW-DF2, so their agreement shows little, and RPBE has no dispersion, so it binds large fragments too weakly. A star marks what is adsorbed. Each fragment is alone in its cell on a clean face, where a film that grows is crowded and rough. Energies are electronic, with no zero-point energy unless they say so. The slab is Hf40N40, with its lowest 40 atoms held, in a cell of 1.03 nm² by 25 Å, with a dipole correction. Its k-mesh is 2×2 shifted for structures and 3×3 for energies, which are extrapolated from a Gaussian smearing of 0.2 eV. Each energy had a search for lower electronic states. rev-vdW-DF2's also tested for a magnet, and the other methods have spin only where it found one. Wavenumbers are with the slab held still, so by the reduced mass the stretch of a bond to one of its atoms is too low, by up to about half where that atom is much the lighter. Reactants and products are each at their lowest found, and apart, from runs that aren't among those timed here. Atoms count as bonded within 1.22 times the sum of their covalent radii plus 0.1 Å, and hollows of different stacking aren't told apart.", "search": "The learned potential PET-MAD began 18 scans and 40 guesses with the bonds half made, and refined the lowest, which it also tried at 24 other places. Another learned potential climbed from 32 copies of the lowest tops. DFT tried 3 of the lowest paths, and a lower one may exist. Moves between sites and conformers are taken to be faster than the step. One calculator jumped between all these structures, which is the likely cause of any warning on its trajectory's energy.", "known_errors": ["Against 15 barriers of small molecules on Ru, Rh, Ir and NiAl, derived from measurements (three are those of functionals that match molecular beams, one of them RPBE), the mean absolute error was 0.41 eV (46% of the mean size) in rev-vdW-DF2, 0.50 (55%) in r²SCAN+rVV10, 0.35 (39%) in optB88-vdW and 0.16 (18%) in RPBE. On average rev-vdW-DF2 put the 7 from the gas 0.56 eV (77%) too low, the 5 splittings on the surface 0.29 eV (31%) too low and the 3 recombinations 0.28 eV (22%) too high. In rev-vdW-DF2, 29 differences between them of over 0.2 eV (0.87 on average) were 58% off, and 86% had the right sign. So rev-vdW-DF2 missed our pass mark (0.2 eV and 25%, with differences under 50% off and 85% right in sign). RPBE met it. Trends between faces are barely tested. No measured case had a halogen, a precursor or a large ligand, or was on Mo or a silicide.", "In all 26 whole reactions that were checked against tabulated enthalpies (of metal halides, carbonyls and RuO₄), all four methods put the way from the gaseous precursor to the film too far uphill, by a mean 1.6 to 1.9 eV a molecule (47% to 57% of the mean size). Their spread doesn't show this error, and how it's shared among the steps is unknown.", "A random 162 steps were searched again on PET-MAD alone, about three times as hard and from another seed. In rev-vdW-DF2 its top was over 0.1 eV lower (about 14% of a typical barrier) in 24, and that much higher in 11. Only 10 of the lower ones were converged saddles that lead to the products, and those were at most 0.5 eV lower.", "As a test of the program alone, VASP made r²SCAN+rVV10 single points on the same structures for 1099 steps of smaller fragments without spin. Its barriers differed from our DFT code's by a mean 0.004 eV (0.6% of their mean size), and by at most 0.03."], "outcome": "The top is a saddle that was converged on DFT's forces, with a negative curvature along its mode. DFT relaxations from its two sides gave the structures before and after it. Those could stop at 0.05 eV/Å, so either may be a shelf and no true minimum.", "top_above_the_reactants_eV": {"rev-vdW-DF2": 0.81, "r²SCAN+rVV10": 0.84, "optB88-vdW": 0.83, "RPBE": 0.85, "range": "0.04 eV, 5% of their mean size (0.03 eV without RPBE)"}, "reaction_energy_eV": {"rev-vdW-DF2": -0.22, "r²SCAN+rVV10": -0.35, "optB88-vdW": -0.33, "RPBE": -0.33, "range": "0.13 eV, 42% of their mean size (0.13 eV without RPBE)", "signs": "agree"}, "rates": {"about": "By transition-state theory, at kT/h over the highest in free energy of the top and the two sides, with no tunnelling, diffusion or count of equivalent paths. Where two fragments meet, a constant is per site, and is to be multiplied by both coverages. The adsorbate's atoms vibrate harmonically on a rigid slab, with imaginary modes and those under 50 cm⁻¹ raised to that, which understates the entropy of what is loosely bound.", "°C": [200, 300, 400], "forward": {"rev-vdW-DF2_zero_point_change_to_the_top_eV": -0.16, "rev-vdW-DF2_prefactor_over_the_top_at_300_°C_per_s": "5.2e+12", "log10_rate_constant_per_s": {"rev-vdW-DF2": [5.7, 7.0, 7.9], "r²SCAN+rVV10": [5.5, 6.8, 7.7], "optB88-vdW": [5.5, 6.8, 7.7], "RPBE": [5.3, 6.6, 7.6], "range": [0.4, 0.4, 0.3], "range_without_RPBE": [0.2, 0.2, 0.2]}}, "backward": {"rev-vdW-DF2_zero_point_change_to_the_top_eV": 0.01, "rev-vdW-DF2_prefactor_over_the_top_at_300_°C_per_s": "4.9e+12", "log10_rate_constant_per_s": {"rev-vdW-DF2": [1.6, 3.6, 4.9], "r²SCAN+rVV10": [-0.1, 2.2, 3.7], "optB88-vdW": [0.2, 2.4, 3.9], "RPBE": [0.0, 2.2, 3.8], "range": [1.7, 1.4, 1.2], "range_without_RPBE": [1.7, 1.4, 1.2]}}}, "in_rev-vdW-DF2": {"apart": {"Hf(NH2)F2*": "Hf to 4 Hf and 1 N; F to 1 Hf; N to 1 Hf", "Hf(NH)F2*": "Hf to 4 Hf and 1 N; F to 1 Hf; N to 1 Hf", "H*": "H to 1 Hf"}, "along_the_path": {"before": {"eV_against_the_top_on_the_structures_mesh": -0.81, "parting_N4–H5_Å": 1.03, "bonded": "Hf to 4 Hf and 1 N; F to 1 Hf; N to 1 Hf"}, "top": {"eV_against_the_top_on_the_structures_mesh": 0.0, "parting_N4–H5_Å": 1.41, "bonded": "Hf to 4 Hf and 1 N; F to 1 Hf; N to 1 Hf"}, "after": {"eV_against_the_top_on_the_structures_mesh": -1.73, "parting_N4–H5_Å": 2.86, "bonded": "Hf to 4 Hf and 1 N; F to 1 Hf; N to 1 Hf; H to 1 Hf"}}, "at_the_top": {"bonds_to_the_slab_Å": {"Hf1–N(s)": [2.27], "Hf1–Hf(s)": [3.26, 3.27, 3.28, 3.33], "F3–Hf(s)": [2.12], "N4–Hf(s)": [2.18]}, "own_bonds_Å": {"Hf1–F2": 1.93, "Hf1–F3": 2.15, "Hf1–N4": 2.05, "Hf1–H5": 1.97, "N4–H6": 1.02}, "bader_charge_e": -0.77, "bader_charges_e": {"Hf1": 1.83, "F2": -0.72, "F3": -0.78, "N4": -1.32, "H5": -0.14, "H6": 0.37}, "work_function_eV": {"clean": 2.87, "with_it": 4.13}, "d_band_centre_of_the_bonded_atoms_when_clean_eV": 1.44, "largest_move_of_a_slab_atom_Å": 0.18, "wavenumbers_cm-1": "1342i 35 83 97 116 118 132 192 348 383 444 522 584 596 682 923 1499 3418", "structure_Å": "Hf1 0.00 0.00 2.28; F2 0.14 -0.34 4.18; F3 -1.03 -1.87 2.07; N4 0.59 1.96 2.16; H5 -0.80 1.79 2.05; H6 0.73 2.65 2.90; Hf(s) -2.12 1.10 -0.03; Hf(s) 1.02 2.15 0.03; Hf(s) 2.04 -0.98 -0.06; Hf(s) -1.08 -2.02 -0.05; N(s) -0.05 0.06 0.02"}}, "run_times": ["a search for a fragment's poses with the learned potential PET-MAD (86 atoms): 348 s on 16 vCPUs (AMD EPYC).", "a search for a step's saddles with the learned potential PET-MAD (86 atoms): 639 s on 16 vCPUs (Intel Xeon).", "rev-vdW-DF2 search for a saddle and its ends in our DFT code, with the learned potential PET-MAD choosing the steps, 2 runs (86 atoms): 630 to 2,905 s each on 16 vCPUs (AMD EPYC, Intel Xeon).", "rev-vdW-DF2 relaxation of a slab in our DFT code (80 atoms): 41 s on 16 vCPUs (AMD EPYC).", "rev-vdW-DF2 single point on a slab in our DFT code, with a search for lower electronic states, 3 runs (80 to 86 atoms): 50 to 1,064 s each on 16 vCPUs (AMD EPYC, Intel Xeon).", "r²SCAN+rVV10 single point on a slab in our DFT code, with a search for lower electronic states, 2 runs (80 to 86 atoms): 185 to 202 s each on 16 vCPUs (AMD EPYC).", "optB88-vdW single point on a slab in our DFT code, with a search for lower electronic states, 2 runs (80 to 86 atoms): 68 to 122 s each on 16 vCPUs (AMD EPYC, Intel Xeon).", "RPBE single point on a slab in our DFT code, with a search for lower electronic states, 2 runs (80 to 86 atoms): 60 to 96 s each on 16 vCPUs (AMD EPYC, Intel Xeon).", "searches for saddles and their ends with a learned potential, and not DFT (86 atoms): 12 s on one shared H100.", "rev-vdW-DF2 force constants of an adsorbate by finite differences in our DFT code (86 atoms): 1,446 s on 16 vCPUs (Intel Xeon)."]}